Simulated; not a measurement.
{"formula": "GaPSe2S2", "space_group": "C2", "property": "band gap under pressure", "method": {"name": "r²SCAN+rVV10, from cells of slightly less and more volume with the shape and atoms relaxed, at 0 K", "program": "dft", "known_error": "In our tests of r²SCAN on nine mostly stiff crystals without moments, the gap's dE/d ln V was on average 1.0 eV from the measured one and its dE/dP 7 meV per GPa, though a soft crystal's error per GPa can be many times that."}, "notes": ["The remaining notes are on the crystal's structure and ground state.", "The gap in r²SCAN+rVV10 is typically 20 to 30% too narrow, by our tests."], "caution": "Some of these results are doubtful; see the notes after them.", "structure": {"cell": {"a": 7.932, "b": 9.078, "c": 5.547, "beta": 133.96}, "sites": [["Ga", "2a", 0, 0, 0], ["P", "2b", 0, 0.2433, 0.5], ["Se", "4c", 0.2234, 0.3724, 0.474], ["S", "4c", 0.2223, 0.1263, 0.9402]], "relaxed_in": "r²SCAN+rVV10", "starting_structure": "a calculated one from the Open Quantum Materials Database"}, "values": {"gap_slope_with_pressure_meV_per_GPa": -137, "gap_slope_with_log_volume_eV": 3.6, "least_direct_gap_slope_with_log_volume_eV": 0.99, "hydrostatic_bulk_modulus_GPa": 26.2}, "ground_state": {"method": "r²SCAN+rVV10", "program": "dft", "energy_above_hull_meV_per_atom": 2, "band_gap_eV": 1.99, "magnetic_order": "none"}, "notes_on_the_results": {"notes": ["With 2% less and more volume (steps of 0.02 in ln V), and the shape and atoms relaxed, the pressure changes by +0.55 and −0.49 GPa, which is a bulk modulus of 26.2 GPa. Each 1% of volume changes a by 0.60%, b by −0.07% and c by 0.46%, and the angles too.", "The r²SCAN+rVV10 gap changes by −72 meV when squeezed and by +72 meV when stretched, so dE/d ln V is 3.60 eV and dE/dP is −137.5 meV per GPa.", "The least direct gap changes by −20 meV when squeezed and by +20 meV when stretched, so its dE/d ln V is 0.99 eV and its dE/dP is −37.7 meV per GPa.", "A slope of under 1 eV in the volume is within the method's error, so even its sign is unsure."]}, "run_times": {"this_property": ["r²SCAN+rVV10 relaxation in a fixed cell, 7 runs (6 atoms, 256 k-points): from 14 s (4 steps) to 46 s (5 steps) on 16 vCPUs (Intel Xeon), summing to 3.0 min.", "r²SCAN+rVV10 single point with band energies, 3 runs (6 atoms, bands at 44 k-points): from 15 s (75 k-points) to 15 s (4×4×4 k-mesh) on 4 vCPUs (Intel Xeon), summing to 45 s.", "Together these used 51 vCPU-minutes."]}}